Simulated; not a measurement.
{"formula": "RuSe2", "space_group": "Pa-3", "property": "relaxed structure and ground state", "method": {"name": "PBE+D3", "program": "dft", "in_general": "The crystal is relaxed with density functional theory in a plane-wave PAW code, using PBE+D3, with spin. That is PBE, a GGA functional, with the D3(BJ) correction for dispersion forces. DFT starts from a learned potential's guess (PET-MAD or PET-OMat) where that lies near the starting structure, and from the starting structure too where the guess goes far. A few collinear magnetic orders are tried wherever a moment survives, and the relaxation keeps the starting symmetry unless such an order lowers it. All this is at 0 K, for perfectly ordered crystals, without zero-point energy, spin–orbit coupling or a Hubbard U."}, "values": {"volume_Å3_per_atom": 17.44, "density_g_per_cm3": 8.22, "formation_energy_eV_per_atom": -0.483, "band_gap_eV": 0.23, "least_direct_gap_eV": 0.6, "magnetic_order": "none"}, "structure": {"cell": {"a": 5.937}, "sites": [["Ru", "4a", 0, 0, 0], ["Se", "8c", 0.379, 0.379, 0.379]], "relaxed_in": "PBE+D3", "starting_structure": "a measured one from the Crystallography Open Database", "before_relaxation": {"space_group": "Pa-3", "cell": {"a": 5.934}, "sites": [["Ru", "4a", 0, 0, 0], ["Se", "8c", 0.3807, 0.3807, 0.3807]]}}, "measured": ["Measured at an unlisted temperature: a = 5.934 Å (Lutz et al., Acta Crystallographica C, 1990; COD 9014395). The relaxed volume is 0.1% larger. In the measured cell, the relaxed fractional coordinates put every atom within 0.02 Å of its measured place."], "notes_on_the_results": {"notes": ["Relaxed RuSe₂: space group Pa-3, 12 atoms in the primitive cell, 17.44 Å³ per atom, 8.22 g/cm³", "Neighbours: Ru has 6 Se at 2.47 Å [RuSe₆ octahedron, angles 85 to 95°]. Se has 3 Ru at 2.47 Å and 1 Se at 2.49 Å.", "Formation energy: −0.483 eV per atom, from hcp Ru (space group P6_3/mmc) and trigonal Se (space group P3_121).", "Magnetism: no moments survive from a start with parallel spins.", "Band gap (PBE+D3): 0.23 eV, indirect, from a point near k = (0.41, 0, 0) to Γ. The least direct gap is 0.60 eV, at Γ. Here k is in the reciprocal axes of the conventional cell."]}, "run_times": {"this_calculation": ["PBE+D3 single point, 5 runs (12 atoms): from 4 s (54 k-points, spin-polarised, light settings) to 9 s (250 k-points) on 4 vCPUs, summing to 31 s.", "PBE+D3 relaxation (12 atoms, 5×5×5 k-mesh, 5 steps): 8 s on 4 vCPUs (AMD EPYC).", "PBE+D3 single point with band energies, 2 runs (12 atoms, 108 k-points): 5 s (bands at 15 k-points) and 13 s (bands at 66 k-points) on 4 vCPUs.", "s-dftd3, D3 dispersion energies at several volumes (12 atoms): 1 s on 4 vCPUs (Intel Xeon).", "Together these used 3.9 vCPU-minutes."]}}